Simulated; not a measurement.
{"series": "Grain boundaries in MgO (rock salt): symmetric tilt about [11-2]", "what_changes": "the tilt angle, which is 0° on (1-10)", "about": "These values are gathered from the members' own records, and the series may have further members that aren't given here. A pair of members is compared in the methods that have both. The methods disagree on it if two put it in opposite orders, each by more than any stated margin, and it's otherwise too close to tell if one is within that margin. Signs are counted likewise. A percentage is null where the mean size is within the margin. Agreement between methods doesn't show that they're right.", "quantities": [{"quantity": "the boundary's energy, in J/m²"}, {"quantity": "the work of separation, in J/m²"}, {"quantity": "the excess volume, in Å³/Å²", "methods_and_checks": [{"for": ["23.1°, Σ75 (7-51)[11-2] symmetric tilt boundary", "44.4°, Σ21 (4-21)[11-2] symmetric tilt boundary", "63.0°, Σ11 (113)[1-10] symmetric tilt boundary", "122.9°, Σ35 (513)[11-2] symmetric tilt boundary", "143.8°, Σ83 (735)[11-2] symmetric tilt boundary", "149.6°, Σ29 (423)[11-2] symmetric tilt boundary", "180°, Σ3 (111)[1-10] symmetric tilt boundary"], "about": "DFT at 0 K in the DFT code, on the lowest form that a search with potentials found, but for any that was set aside. r²SCAN relaxed it, and HSE06 and PBEsol are single points, scaled to their own bulk volumes. The boundary has the crystal's own composition. The parted faces keep the boundary's repeat, or a small multiple of it, with no larger reconstruction, and may keep part of the boundary. A larger repeat or a further search may find a weaker cut. Too few measurements could be compared to pass or fail our energies of oxides' boundaries. The mean error of r²SCAN was 0.83 J/m² for 2 loosely measured polycrystals, MgO and Al₂O₃ (45% of their size). Two or three ordered boundaries stood for each."}, {"for": ["78.5°, Σ15 (5-12)[11-2] symmetric tilt boundary", "85.1°, Σ59 (7-13)[11-2] symmetric tilt boundary", "101.5°, Σ5 (210)[001] symmetric tilt boundary", "135.6°, Σ7 (321)[-111] symmetric tilt boundary"], "about": "DFT at 0 K in the DFT code, on the lowest form that a search with potentials found, but for any that was set aside. r²SCAN relaxed it, and HSE06 and PBEsol are single points, scaled to their own bulk volumes. The boundary has the crystal's own composition. The parted faces keep the boundary's repeat, with no larger reconstruction, and may keep part of the boundary. A larger repeat or a further search may find a weaker cut. Too few measurements could be compared to pass or fail our energies of oxides' boundaries. The mean error of r²SCAN was 0.83 J/m² for 2 loosely measured polycrystals, MgO and Al₂O₃ (45% of their size). Two or three ordered boundaries stood for each."}], "members": [{"member": "23.1°, Σ75 (7-51)[11-2] symmetric tilt boundary", "r²SCAN": 0.46}, {"member": "44.4°, Σ21 (4-21)[11-2] symmetric tilt boundary", "r²SCAN": 1.06}, {"member": "63.0°, Σ11 (113)[1-10] symmetric tilt boundary", "r²SCAN": 1.11}, {"member": "78.5°, Σ15 (5-12)[11-2] symmetric tilt boundary", "r²SCAN": 1.2}, {"member": "85.1°, Σ59 (7-13)[11-2] symmetric tilt boundary", "r²SCAN": 1.21}, {"member": "101.5°, Σ5 (210)[001] symmetric tilt boundary", "r²SCAN": 1.0}, {"member": "122.9°, Σ35 (513)[11-2] symmetric tilt boundary", "r²SCAN": 0.72}, {"member": "135.6°, Σ7 (321)[-111] symmetric tilt boundary", "r²SCAN": 0.53}, {"member": "143.8°, Σ83 (735)[11-2] symmetric tilt boundary", "r²SCAN": 0.59}, {"member": "149.6°, Σ29 (423)[11-2] symmetric tilt boundary", "r²SCAN": 0.61}, {"member": "180°, Σ3 (111)[1-10] symmetric tilt boundary", "r²SCAN": 0.12}]}]}